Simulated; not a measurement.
{"formula": "LiAu3TiTe4", "space_group": "P-43m", "property": "Mössbauer parameters", "of": {"nucleus": "197Au"}, "method": {"name": "r²SCAN+rVV10", "program": "dft", "known_error": "Those of linear gold(I) were 11 to 38% too small, and those of square-planar gold(III) up to 1.9 mm/s off, most of all where the measured one is near zero."}, "notes": ["Spin–orbit coupling is left out, which can move the gradients at and beside Au and Te. In our tests it moved some heavy elements' by next to nothing, and Bi's in Bi₂Se₃ by over half.", "The remaining notes are on the crystal's structure and ground state.", "Without spin–orbit coupling, a narrow gap in r²SCAN+rVV10 of a compound of Sb, Te, Hg or Tl can be too wide as well as too narrow."], "structure": {"cell": {"a": 6.298}, "sites": [["Li", "1a", 0, 0, 0], ["Au", "3c", 0, 0.5, 0.5], ["Ti", "1b", 0.5, 0.5, 0.5], ["Te", "4e", 0.2535, 0.2535, 0.2535]], "relaxed_in": "r²SCAN+rVV10", "starting_structure": "a calculated one from the Open Quantum Materials Database"}, "values": {"sites": {"Au": {"isomer_shift_mm_per_s": null, "quadrupole_splitting_mm_per_s": -0.94, "Vzz_1e21_V_per_m2": -8.85, "asymmetry": 0, "Vzz_axis": "along ⟨100⟩"}}}, "ground_state": {"method": "r²SCAN+rVV10", "program": "dft", "energy_above_hull_meV_per_atom": 63, "magnetic_order": "none"}, "notes_on_the_results": {"notes": ["The parameters are for atoms at rest. Velocities are for the γ ray of 77.3 keV. The splitting has the sign of eQVzz, for the ground level's tabulated quadrupole moment Q of +547 mb (Stone, IAEA, INDC(NDS)-0833, 2021).", "At Au the isomer shift comes out as +0.18 mm/s.", "By Löwdin's projections in the DFT code, Au's d orbitals hold 9.75 electrons, and dxy + dx²−y² − (dxz + dyz)/2 − dz² is +0.01, with z along the axis of Vzz. These counts move charge from anions to cations, so they compare only between sites with like neighbours, and to about 0.03 electron. A positive imbalance makes Vzz more positive, but uneven p orbitals, which aren't counted, often outweigh it.", "The isomer shift is against a source in Pt, from the density at the nucleus by a straight line that is fitted to the measured shifts of 12 sites. It misses those by nearly a fifth of their range, so the shift isn't given as a value."]}, "run_times": {"this_property": ["r²SCAN+rVV10 single point with electric field gradients (9 atoms, 256 k-points): 28 s on 4 vCPUs (Intel Xeon).", "r²SCAN+rVV10 single point (9 atoms, 256 k-points): 15 s on 4 vCPUs (AMD EPYC).", "Together these used 2.9 vCPU-minutes."]}}